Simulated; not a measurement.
{"formula": "Cs4GeSb2Cl12", "space_group": "R-3m", "property": "electric field gradients and quadrupole couplings", "method": {"name": "r²SCAN+rVV10", "program": "dft", "known_error": "In our tests on 74 crystals, 83 quadrupole couplings of various elements lay typically 10% from the measured ones, and within 25% four times in five, though small ones can be far off."}, "notes": ["The gradients are for atoms at rest. Vzz is the tensor's principal value of largest size. A coupling is the size of eQVzz/h, for the isotope's tabulated quadrupole moment Q (Stone, IAEA, INDC(NDS)-0833, 2021). A site's number counts its element's sites in the structure's order.", "Spin–orbit coupling is left out, which can move the gradients at and beside Sb. In our tests it moved some heavy elements' by next to nothing, and Bi's in Bi₂Se₃ by over half.", "The remaining notes are on the crystal's structure and ground state.", "The gap of a halide in r²SCAN+rVV10 is typically 25 to 35% too narrow, by our tests.", "With spin–orbit coupling a gap in r²SCAN+rVV10 is usually too narrow, so it needn't be nearer the real one than the gap without."], "structure": {"cell": {"a": 7.492, "c": 36.669}, "sites": [["Cs", "6c", 0, 0, 0.1245], ["Cs", "6c", 0, 0, 0.3754], ["Ge", "3a", 0, 0, 0], ["Sb", "6c", 0, 0, 0.2451], ["Cl", "18h", 0.161, 0.839, 0.2074], ["Cl", "18h", 0.1623, 0.8377, 0.9586]], "relaxed_in": "r²SCAN+rVV10", "starting_structure": "a guess, made by putting other elements into another crystal's structure, and relaxing or resizing it with learned potentials"}, "values": {"sites": {"Cs1": {"Vzz_1e21_V_per_m2": -0.63, "asymmetry": 0.0, "isotope": "133Cs", "quadrupole_coupling_size_MHz": 0.052, "highest_NQR_line_MHz": 0.011}, "Cs2": {"Vzz_1e21_V_per_m2": 0.41, "asymmetry": 0.0, "isotope": "133Cs", "quadrupole_coupling_size_MHz": 0.034, "highest_NQR_line_MHz": 0.007}, "Ge": {"Vzz_1e21_V_per_m2": -0.155, "asymmetry": 0.0, "isotope": "73Ge", "quadrupole_coupling_size_MHz": 0.733, "highest_NQR_line_MHz": 0.122}, "Sb": {"Vzz_1e21_V_per_m2": -6.59, "asymmetry": 0.0, "isotope": "121Sb", "quadrupole_coupling_size_MHz": 86.6, "highest_NQR_line_MHz": 26.0}, "Cl1": {"Vzz_1e21_V_per_m2": 13.7, "asymmetry": 0.01, "Vzz_axis": "towards a neighbouring Sb", "isotope": "35Cl", "quadrupole_coupling_size_MHz": 27.0, "highest_NQR_line_MHz": 13.5}, "Cl2": {"Vzz_1e21_V_per_m2": 11.9, "asymmetry": 0.01, "Vzz_axis": "along its bonds to Ge and Sb", "isotope": "35Cl", "quadrupole_coupling_size_MHz": 23.5, "highest_NQR_line_MHz": 11.8}}}, "ground_state": {"method": "r²SCAN+rVV10", "program": "dft", "energy_above_hull_meV_per_atom": 2, "magnetic_order": "none"}, "notes_on_the_results": {"notes": ["By Löwdin's projections, Cl1's p orbital along the axis of Vzz holds 1.63 electrons, and the two across it 1.88 each on average; Cl2's p orbital along the axis of Vzz holds 1.65 electrons, and the two across it 1.89 each on average. These counts move charge from anions to cations, so they compare only between sites with like neighbours, and to about 0.03 electron. In our tests such counts followed large changes of a gradient, but not always those of about 10%."]}, "run_times": {"this_property": ["r²SCAN+rVV10 single point with electric field gradients (19 atoms, 64 k-points): 54 s on 4 vCPUs (Intel Xeon).", "r²SCAN+rVV10 single point (19 atoms, 64 k-points): 69 s on 4 vCPUs (Intel Xeon).", "Together these used 8.2 vCPU-minutes."]}}